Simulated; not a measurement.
{"formula": "Y3GaO6", "space_group": "Cmc2_1", "property": "dielectric response", "method": {"name": "r²SCAN perturbation theory, at 0 K", "program": "dft", "known_error": "In our tests against measurements, in r²SCAN, electronic permittivities of main-group and closed-shell compounds were typically 4% too high (65 crystals), and static ones under 20 were 4% off (85, mostly measured at room temperature)."}, "notes": ["The indices and the reflectance, at normal incidence, hold well below the gap and above the vibrations, and the polarisability is by Clausius and Mossotti's relation. A single permittivity is a mean over directions, and the single index and the reflectance follow from the mean electronic permittivity. The principal indices are listed lowest first, and the birefringence is their spread.", "Tensors have x along a and y in the plane of a and b, and a Born tensor is that of the atom at its site's listed position, with a row for each direction of the field. An element's sites are numbered in the structure's order.", "The listed frequencies are harmonic, at Γ and transverse, with each degenerate set given once. Stability away from Γ wasn't calculated.", "The static permittivity is for a cell that keeps its shape, so it leaves out any part from a piezoelectric strain.", "The remaining notes are on the crystal's structure and ground state.", "The gap in r²SCAN is typically 20 to 30% too narrow, by our tests."], "structure": {"cell": {"a": 8.845, "b": 11.095, "c": 5.403}, "sites": [["Y", "4a", 0, 0.1023, 0], ["Y", "8b", 0.1933, 0.3946, 0.0467], ["Ga", "4a", 0, 0.3068, 0.5786], ["O", "4a", 0, 0.2849, 0.2421], ["O", "4a", 0, 0.4601, 0.7219], ["O", "8b", 0.1575, 0.2361, 0.7565], ["O", "8b", 0.1604, 0.0167, 0.2742]], "relaxed_in": "r²SCAN", "starting_structure": "a calculated one from the Materials Project"}, "values": {"static_permittivity": 13.5, "electronic_permittivity": 3.84, "ionic_permittivity": 9.61, "refractive_index": 1.96, "principal_refractive_indices": [1.946, 1.95, 1.985], "birefringence": 0.039, "reflectance_below_the_gap": 0.105, "electronic_polarisability_Å3_per_formula_unit": 15.4, "static_permittivity_tensor": [[13.8, 0, 0], [0, 13.2, 0], [0, 0, 13.4]], "electronic_permittivity_tensor": [[3.8, 0, 0], [0, 3.79, 0], [0, 0, 3.94]], "born_charges_e": [{"site": "Y1", "mean": 3.67, "tensor": [[3.61, 0, 0], [0, 3.63, -0.16], [0, -0.12, 3.79]]}, {"site": "Y2", "mean": 3.75, "tensor": [[3.83, 0.3, 0.19], [0.22, 3.71, -0.02], [0.1, -0.07, 3.71]]}, {"site": "Ga", "mean": 2.66, "tensor": [[2.44, 0, 0], [0, 2.58, -0.11], [0, -0.01, 2.97]]}, {"site": "O1", "mean": -2.28, "tensor": [[-2.01, 0, 0], [0, -2.16, 0], [0, -0.03, -2.67]]}, {"site": "O2", "mean": -2.19, "tensor": [[-2.17, 0, 0], [0, -2.38, 0.13], [0, 0.2, -2.01]]}, {"site": "O3", "mean": -2.24, "tensor": [[-2.22, 0.26, 0.05], [0.32, -2.4, -0.22], [0.18, -0.22, -2.11]]}, {"site": "O4", "mean": -2.44, "tensor": [[-2.54, -0.08, -0.23], [-0.04, -2.14, -0.14], [-0.14, -0.12, -2.64]]}], "infrared_active_frequencies_cm-1": [130, 140, 141, 147, 147, 171, 172, 181, 182, 183, 203, 232, 240, 248, 248, 277, 292, 293, 308, 317, 325, 340, 351, 352, 359, 360, 365, 370, 399, 417, 424, 433, 449, 492, 523, 557, 569, 585, 589, 593, 621, 640, 648, 676], "permittivity_that_each_adds": [0.04, 0.0, 0.0, 0.16, 0.21, 0.03, 0.08, 0.89, 0.06, 0.8, 0.48, 0.0, 0.09, 0.12, 0.0, 0.09, 0.0, 0.08, 0.23, 1.36, 1.78, 0.43, 0.28, 0.02, 0.91, 0.01, 0.43, 0.15, 0.07, 0.26, 0.1, 0.04, 0.03, 0.0, 0.0, 0.01, 0.12, 0.0, 0.0, 0.13, 0.11, 0.0, 0.0, 0.0], "other_optical_frequencies_cm-1": [93, 154, 165, 170, 207, 248, 303, 359, 371, 388, 431, 565, 613], "highest_polar_longitudinal_frequency_cm-1": 693}, "ground_state": {"method": "r²SCAN", "program": "dft", "energy_above_hull_meV_per_atom": 1, "magnetic_order": "none"}, "notes_on_the_results": {"notes": ["Of the 9.61 that the ions add to the mean permittivity, 1.78 comes from the vibration at 325 cm⁻¹ (kinetic energy 79% O and 14% Y), 1.36 from that at 317 cm⁻¹ (75% O and 20% Y) and 0.91 from that at 359 cm⁻¹ (89% O). The lowest vibration that adds 0.1 or more is at 147 cm⁻¹ (80% Y and 11% Ga), and adds 0.16. The polar vibrations' mean frequency, weighted by what each adds and taken over inverse squares, is 257 cm⁻¹.", "The lowest optical vibration's kinetic energy is 63% Y, 26% Ga and 10% O, and the highest one's 94% O."]}, "run_times": {"this_property": ["r²SCAN DFPT Γ-point phonons, permittivity and Born charges with their ground state (20 atoms, 48 k-points, 96-point k-mesh for the field's response in a reduced basis): 5.2 min on 16 vCPUs (AMD EPYC)."]}}